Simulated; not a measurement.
{"formula": "Tl2CdGeO4", "space_group": "Pmn2_1", "property": "band gap", "method": {"name": "HSE06, without phonons or spin–orbit coupling, but for the values that name the coupling", "program": "dft", "known_error": "In our tests on 31 oxides and halides of Zn, Cd, Ga, In, Ge, Sn or Sb, HSE06's gap was nearly always narrower than the measured one, by 0.55 eV on average."}, "notes": ["HSE06's band edges were sought on its k-mesh, at points where the ground state's bands lie at or near their edges, and where its own levels pointed to a narrower gap. So a place that symmetry doesn't fix is usually taken from those bands, and is only rough.", "The change that spin–orbit coupling makes to the gap is from HSE06 made self-consistent with it.", "Coordinates of k are in the reciprocal axes of the conventional cell."], "structure": {"cell": {"a": 6.787, "b": 8.011, "c": 5.357}, "sites": [["Tl", "4b", 0.2485, 0.1626, 0], ["Cd", "2a", 0, 0.3836, 0.4784], ["Ge", "2a", 0, 0.6156, 0.9773], ["O", "2a", 0, 0.4016, 0.0642], ["O", "2a", 0, 0.632, 0.6476], ["O", "4b", 0.2138, 0.7142, 0.0885]], "relaxed_in": "r²SCAN+rVV10", "starting_structure": "a calculated one from the Alexandria database"}, "values": {"band_gap_eV": 1.95, "gap_type": "indirect", "valence_top_at": "zone-boundary point k = (0, 0.5, 0)", "conduction_bottom_at": "near k = (0, 0.5, 0.33)", "least_direct_gap_eV": 2.0, "least_direct_gap_at": "zone-boundary point k = (0, 0.5, 0)", "band_gap_with_spin_orbit_eV": 1.87, "least_direct_gap_with_spin_orbit_eV": 1.92}, "ground_state": {"method": "r²SCAN+rVV10", "program": "dft", "energy_above_hull_meV_per_atom": 20, "band_gap_eV": 1.51, "band_gap_with_spin_orbit_eV": 1.44, "magnetic_order": "none"}, "run_times": {"this_property": ["HSE06 single point with band energies (16 atoms, 54 k-points, bands at 3 k-points): 55 s on 16 vCPUs (Intel Xeon).", "HSE06 single point (16 atoms, 18 k-points): 18 s on 16 vCPUs (Intel Xeon).", "HSE06+SOC single point (16 atoms, 18 k-points): 2.0 min on 16 vCPUs (Intel Xeon).", "Together these used 52 vCPU-minutes."]}}